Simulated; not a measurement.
{"formula": "NiCoCl4", "space_group": "P2/m", "property": "effective masses", "method": {"name": "r²SCAN+U+rVV10 without spin–orbit coupling or phonons, as the bare bands' conductivity masses, averaged over each edge's carriers at 300 K", "program": "The DFT code and BoltzTraP2 26.3.1"}, "notes": ["The layers lie in the ab plane.", "A carrier's mass is the harmonic mean over directions.", "The distance to the next band is the least at one k-point, among the states within 0.1 eV of the edge.", "The moments are held in their order, which a real crystal may have lost at 300 K. Another order, even of nearly the same energy, can halve or double a heavy mass.", "Values are capped at 50 mₑ. A heavier mass is only rough, and the interpolation's noise can make it far too light.", "These masses can depend strongly on the U, and with the same U two codes differed by a quarter in one of our tests. Real carriers in such a crystal may hop as small polarons, which are left out.", "The remaining notes are on the crystal's structure and ground state.", "In our tests on five chlorides and bromides, the gap in r²SCAN with a U was up to 1.5 eV too narrow.", "r²SCAN+U+rVV10 can choose the wrong magnetic order, or give one to a crystal that really has none."], "caution": "Some of these results are doubtful; see the notes after them.", "values": {"electron_mass_mₑ": 11, "electron_masses_by_direction_mₑ": {"along a": 6.3, "along b": 8.8, "normal to the ab plane": "over 50"}, "electron_mass_within_layers_mₑ": 7.4, "electron_density_of_states_mass_mₑ": 18, "effective_density_of_conduction_states_at_300_K_per_cm3": 1.8e+21, "distance_to_the_next_conduction_band_of_its_spin_eV": 0.04, "hole_mass_mₑ": 2.9, "hole_masses_by_direction_mₑ": {"along b": 1.7, "along a": 2.2, "normal to the ab plane": "over 50"}, "hole_mass_within_layers_mₑ": 1.9, "hole_density_of_states_mass_mₑ": 5.9, "effective_density_of_valence_states_at_300_K_per_cm3": 3.6e+20, "distance_to_the_next_valence_band_of_its_spin_eV": 0.01}, "structure": {"cell": {"a": 6.092, "b": 3.507, "c": 6.09, "beta": 109.51}, "sites": [["Ni", "1a", 0, 0, 0], ["Co", "1e", 0.5, 0.5, 0], ["Cl", "2m", 0.2513, 0, 0.7682], ["Cl", "2n", 0.2396, 0.5, 0.2313]], "relaxed_in": "r²SCAN+U+rVV10 (U = 2.4 eV on Ni and 2.3 eV on Co)", "starting_structure": "a calculated one from the Alexandria database"}, "ground_state": {"method": "r²SCAN+U+rVV10", "program": "dft", "energy_above_hull_meV_per_atom": 2, "magnetic_order": "antiferromagnetic"}, "notes_on_the_results": {"notes": ["Electrons: 6.34 mₑ along a, 8.81 along b and 1400 normal to the ab plane, with a harmonic mean of 11.0. Within the layers the mass runs from 6.34 mₑ along a to 8.81 along b, with a harmonic mean of 7.37. Their density-of-states mass, with all bands and valleys, is 17.5 mₑ. At the edge's own wavevector, the next band of its spin lies 0.25 eV higher. Among the states within 0.1 eV of the edge, that vertical distance falls to about 0.04 eV.", "Holes: 1.70 mₑ along b, 2.22 along a and 1500 normal to the ab plane, with a harmonic mean of 2.89. Within the layers the mass runs from 1.70 mₑ along b to 2.22 along a, with a harmonic mean of 1.93. Their density-of-states mass, with all bands and valleys, is 5.94 mₑ. At the edge's own wavevector, the next band of its spin lies 0.01 eV lower. Among the states within 0.1 eV of the edge, that vertical distance is no smaller.", "The magnetic cell is twice as large as the crystal's primitive cell. That folds the bands, so the next band can be the same one, brought from another wavevector."], "on_the_method": {"known_error": "We have no test on magnets or on bands as narrow as its electrons', whose masses depend strongly on the functional and the U, and whose real carriers often hop as small polarons."}}, "run_times": {"this_property": ["r²SCAN+U+rVV10 single point with band energies, 6 runs (12 atoms, 162 k-points, spin-polarised): from 6 s (bands at 1 k-point) to 47 s (bands at 307 k-points) on 16 vCPUs, summing to 2.6 min.", "BoltzTraP2, band interpolation and Boltzmann transport (12 atoms, 16 bands, 587 irreducible k-points): 9 s on 4 vCPUs (Intel Xeon).", "Together these used 42 vCPU-minutes."]}}